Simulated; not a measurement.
{"series": "XPS lines: one dangling bond's passivants (at H123, a dangling bond on Si, backed by two O and one Si) in a stack of SiO₂ on Si(110), by the passivant", "what_changes": "the passivant. The atom with the hole differs too, as each member says", "about": "These values are gathered from the members' own records, and the series may have further members that aren't given here. A pair of members is compared in the methods that have both. The methods disagree on it if two put it in opposite orders, each by more than any stated margin, and it's otherwise too close to tell if one is within that margin. Signs are counted likewise. A percentage is null where the mean size is within the margin. Agreement between methods doesn't show that they're right.", "quantities": [{"quantity": "the change that the defect makes in an atom's O 1s binding energy, in eV, with the defect in charge 0", "methods_and_checks": ["XPS binding energies by ΔSCF in VASP 6.6.1, with plane waves to 420 eV and PAW potentials, in the screened hybrid HSE06, the meta-GGA r²SCAN and the GGA PBEsol, each self-consistent. A binding energy is the total energy with one core electron taken from one atom, less the ground state's, with the atoms held. The valence electrons relax about the hole. The hole is spherical and has no spin, and the other core electrons are frozen, so there are no multiplets, spin–orbit splittings, satellites or widths. The structures were relaxed beforehand in our DFT code's HSE06. The runs have the one k-point (¼, ¼, ¼). The electron leaves the cell, and the hole's periodic images are removed by this study's own solution of Komsa and Pasquarello's model, with the layers' calculated optical permittivities. That leaves a lone hole at its nearest interface, with the thick layer on each side going on for ever, and with any layer of under 8.5 Å between them as it is. No layer has free carriers. The defect has the lowest form that a search found near its site, from starts that were built by rule or proposed by learned potentials. It's named as it was built, and its bonds show what it became. Only a few of the added and near atoms have a hole. Most near ones were picked for a bond to an added atom or for the largest change of their potential in our DFT code, so they aren't typical. Each charge has the spin that a search for lower electronic states found in our DFT code, and keeps it with the hole. Of the charges that stayed at the defect, those given are up to three that HSE06 has lowest as the Fermi level crosses the gap of Si, with the one at its top, and the neutral one of a bare O vacancy. None under −4 was tried, and those over +4 only for some impurities and added protons. The defect's own images are removed by that model too, with static permittivities, and its cell is lined up with the clean stack at the far atoms. Each binding energy is calculated as a difference from the same line in a gas, and put on an absolute scale by the measured O 1s at 539.9 eV in H₂O (as given in Huang, J. Chem. Theory Comput., 20, 7990, 2024). A shift uses no measured value. The valence edge of Si is its bulk's, at the layer's middle in the clean stack, in each functional's own bands, and a crystal's includes spin–orbit coupling. Its distance from this cell's last filled level is our DFT code's, with r²SCAN's for PBEsol. A measurement from the Fermi level is higher by that level's height over the edge. Against measurements, this study's HSE06 values (r²SCAN's at metals) were off on average by 0.32 eV (28.4%) in 55 shifts of atoms at interfaces or defects (with the right sign in 50 of the 51 of 0.3 eV or more), 0.33 eV (12.1%) in 16 shifts between layers (with the right sign in 16 of the 16 of 0.3 eV or more) and 0.42 eV (42% of a typical shift of 1 eV) in 38 lines counted from another element's or from a metal's Fermi level. Our marks are 25% with nine right signs in ten for each of the first two groups, and 0.5 eV for the third. By those, the first misses. Without GeO₂'s values, whose miss led us to change Ge's PAW file, the first group was 0.29 eV (26.6%) off, and the first misses. 49 more measured values have no calculated one. A measured peak's assignment to a bonding is itself often inferred, and some were measured on another shell, as Ga's and Ge's 3d. Of the shifts in the first two groups, O's 12 were 0.50 eV (32.1%) off. As a test of the frozen core, HSE06's shifts between gas molecules were set against all-electron ΔSCF in PySCF: O 1s was, on average over 15 shifts, 0.02 eV (1%) off. Each value is one atom's, in one small model, and atoms of one bonding differ by a few tenths of an eV in a glass. The core is frozen but for the hole."], "members": [{"member": "a dangling bond on Si, backed by two O and one Si, with As in place of the Si (built at H123 and Si122), 1.5 Å into the amorphous SiO₂ from interface 1: O228, bonded to the added As, with bonds to one As and one Si", "HSE06": -0.57, "r²SCAN": -0.57, "PBEsol": -0.55}, {"member": "a dangling bond on Si, backed by two O and one Si, with B in place of the Si (built at H123 and Si122), 1.0 Å into the amorphous SiO₂ from interface 1: O228, bonded to the added B, with bonds to one B and one Si", "HSE06": 0.36, "r²SCAN": 0.33, "PBEsol": 0.36}, {"member": "a dangling bond on Si, backed by two O and one Si, with Cl (built at H123), 1.8 Å into the amorphous SiO₂ from interface 1: O189, 2.2 Å from the defect's centre, with bonds to two Si", "HSE06": 0.19, "r²SCAN": 0.18, "PBEsol": 0.16}, {"member": "a dangling bond on Si, backed by two O and one Si, with F (built at H123), 1.7 Å into the amorphous SiO₂ from interface 1: O189, 2.0 Å from the defect's centre, with bonds to two Si", "HSE06": 0.21, "r²SCAN": 0.2, "PBEsol": 0.18}, {"member": "a dangling bond on Si, backed by two O and one Si, with NH₂ (built at H123), 1.7 Å into the amorphous SiO₂ from interface 1: O193, 2.9 Å from the defect's centre, with bonds to two Si", "HSE06": 0.13, "r²SCAN": 0.13, "PBEsol": 0.14}, {"member": "a dangling bond on Si, backed by two O and one Si, with OH (built at H123), 1.6 Å into the amorphous SiO₂ from interface 1: O205, 2.9 Å from the defect's centre, with bonds to two Si", "HSE06": 0.19, "r²SCAN": 0.2, "PBEsol": 0.19}, {"member": "a dangling bond on Si, backed by two O and one Si, with P in place of the Si (built at H123 and Si122), 1.5 Å into the amorphous SiO₂ from interface 1: O228, bonded to the added P, with bonds to one P and one Si", "HSE06": 0.12, "r²SCAN": 0.14, "PBEsol": 0.14}, {"member": "a dangling bond on Si, backed by two O and one Si, with SH (built at H123), 2.1 Å into the amorphous SiO₂ from interface 1: O222, 3.5 Å from the defect's centre, with bonds to two Si", "HSE06": 0.19, "r²SCAN": 0.19, "PBEsol": 0.16}, {"member": "a dangling bond on Si, backed by two O and one Si, with Sb in place of the Si (built at H123 and Si122), 1.7 Å into the amorphous SiO₂ from interface 1: O228, bonded to the added Sb, with bonds to one Sb and one Si", "HSE06": -0.96, "r²SCAN": -0.96, "PBEsol": -0.92}], "agreement": {"margin": 0.1, "all methods": {"on_each_member's_sign": {"agree": 9, "disagree": 0}, "on_each_pair's_order": {"agree": 21, "disagree": 0, "too_close_to_tell": 15}}, "r²SCAN against HSE06": {"on_each_member's_sign": {"agree": 9, "disagree": 0}, "on_each_pair's_order": {"agree": 21, "disagree": 0, "too_close_to_tell": 15}, "mean_difference": -0.00222, "mean_absolute_difference_as_percent_of_the_mean_size": 2.7, "mean_absolute_difference_in_changes_between_members_as_percent_of_their_mean_size": 3.6}, "PBEsol against HSE06": {"on_each_member's_sign": {"agree": 9, "disagree": 0}, "on_each_pair's_order": {"agree": 21, "disagree": 0, "too_close_to_tell": 15}, "mean_difference": 0.0, "mean_absolute_difference_as_percent_of_the_mean_size": 6.2, "mean_absolute_difference_in_changes_between_members_as_percent_of_their_mean_size": 6.9}}}, {"quantity": "the change that the defect makes in an atom's Si 2p binding energy, in eV, with the defect in charge 0", "methods_and_checks": ["XPS binding energies by ΔSCF in VASP 6.6.1, with plane waves to 420 eV and PAW potentials, in the screened hybrid HSE06, the meta-GGA r²SCAN and the GGA PBEsol, each self-consistent. A binding energy is the total energy with one core electron taken from one atom, less the ground state's, with the atoms held. The valence electrons relax about the hole. The hole is spherical and has no spin, and the other core electrons are frozen, so there are no multiplets, spin–orbit splittings, satellites or widths. The structures were relaxed beforehand in our DFT code's HSE06. The runs have the one k-point (¼, ¼, ¼). The electron leaves the cell, and the hole's periodic images are removed by this study's own solution of Komsa and Pasquarello's model, with the layers' calculated optical permittivities. That leaves a lone hole at its nearest interface, with the thick layer on each side going on for ever, and with any layer of under 8.5 Å between them as it is. No layer has free carriers. The defect has the lowest form that a search found near its site, from starts that were built by rule or proposed by learned potentials. It's named as it was built, and its bonds show what it became. Only a few of the added and near atoms have a hole. Most near ones were picked for a bond to an added atom or for the largest change of their potential in our DFT code, so they aren't typical. Each charge has the spin that a search for lower electronic states found in our DFT code, and keeps it with the hole. Of the charges that stayed at the defect, those given are up to three that HSE06 has lowest as the Fermi level crosses the gap of Si, with the one at its top, and the neutral one of a bare O vacancy. None under −4 was tried, and those over +4 only for some impurities and added protons. The defect's own images are removed by that model too, with static permittivities, and its cell is lined up with the clean stack at the far atoms. Each binding energy is calculated as a difference from the same line in a gas, and put on an absolute scale by the measured Si 2p at 107.3 eV in SiH₄ (as given in Ozaki, arXiv:1607.05544, 2016). A shift uses no measured value. The valence edge of Si is its bulk's, at the layer's middle in the clean stack, in each functional's own bands, and a crystal's includes spin–orbit coupling. Its distance from this cell's last filled level is our DFT code's, with r²SCAN's for PBEsol. A measurement from the Fermi level is higher by that level's height over the edge. Against measurements, this study's HSE06 values (r²SCAN's at metals) were off on average by 0.32 eV (28.4%) in 55 shifts of atoms at interfaces or defects (with the right sign in 50 of the 51 of 0.3 eV or more), 0.33 eV (12.1%) in 16 shifts between layers (with the right sign in 16 of the 16 of 0.3 eV or more) and 0.42 eV (42% of a typical shift of 1 eV) in 38 lines counted from another element's or from a metal's Fermi level. Our marks are 25% with nine right signs in ten for each of the first two groups, and 0.5 eV for the third. By those, the first misses. Without GeO₂'s values, whose miss led us to change Ge's PAW file, the first group was 0.29 eV (26.6%) off, and the first misses. 49 more measured values have no calculated one. A measured peak's assignment to a bonding is itself often inferred, and some were measured on another shell, as Ga's and Ge's 3d. Of the shifts in the first two groups, Si's 36 were 0.20 eV (10.8%) off. As a test of the frozen core, HSE06's shifts between gas molecules were set against all-electron ΔSCF in PySCF: Si 2p was, on average over 5 shifts, 0.26 eV (12%) too large. Each value is one atom's, in one small model, and atoms of one bonding differ by a few tenths of an eV in a glass. The core is frozen but for the hole."], "members": [{"member": "a dangling bond on Si, backed by two O and one Si, with As in place of the Si (built at H123 and Si122), 1.5 Å into the amorphous SiO₂ from interface 1: Si113, bonded to the added As, with bonds to three Si and one As", "HSE06": 0.13, "r²SCAN": 0.12, "PBEsol": 0.11}, {"member": "a dangling bond on Si, backed by two O and one Si, with B in place of the Si (built at H123 and Si122), 1.0 Å into the amorphous SiO₂ from interface 1: Si113, bonded to the added B, with bonds to three Si and one B", "HSE06": 0.07, "r²SCAN": 0.07, "PBEsol": 0.06}, {"member": "a dangling bond on Si, backed by two O and one Si, with Cl (built at H123), 1.8 Å into the amorphous SiO₂ from interface 1: Si122, bonded to the added Cl, with bonds to two O, one Cl and one Si", "HSE06": 0.64, "r²SCAN": 0.62, "PBEsol": 0.57}, {"member": "a dangling bond on Si, backed by two O and one Si, with F (built at H123), 1.7 Å into the amorphous SiO₂ from interface 1: Si122, bonded to the added F, with bonds to two O, one F and one Si", "HSE06": 0.85, "r²SCAN": 0.84, "PBEsol": 0.77}, {"member": "a dangling bond on Si, backed by two O and one Si, with NH₂ (built at H123), 1.7 Å into the amorphous SiO₂ from interface 1: Si122, bonded to the added N, with bonds to two O, one N and one Si", "HSE06": 0.11, "r²SCAN": 0.12, "PBEsol": 0.11}, {"member": "a dangling bond on Si, backed by two O and one Si, with OH (built at H123), 1.6 Å into the amorphous SiO₂ from interface 1: Si122, bonded to the added O, with bonds to three O and one Si", "HSE06": 0.4, "r²SCAN": 0.4, "PBEsol": 0.37}, {"member": "a dangling bond on Si, backed by two O and one Si, with P in place of the Si (built at H123 and Si122), 1.5 Å into the amorphous SiO₂ from interface 1: Si113, bonded to the added P, with bonds to three Si and one P", "HSE06": 0.07, "r²SCAN": 0.07, "PBEsol": 0.06}, {"member": "a dangling bond on Si, backed by two O and one Si, with SH (built at H123), 2.1 Å into the amorphous SiO₂ from interface 1: Si122, bonded to the added S, with bonds to two O, one S and one Si", "HSE06": 0.34, "r²SCAN": 0.32, "PBEsol": 0.31}, {"member": "a dangling bond on Si, backed by two O and one Si, with Sb in place of the Si (built at H123 and Si122), 1.7 Å into the amorphous SiO₂ from interface 1: Si113, bonded to the added Sb, with bonds to three Si and one Sb", "HSE06": -0.01, "r²SCAN": -0.02, "PBEsol": -0.01}], "agreement": {"margin": 0.1, "all methods": {"on_each_member's_sign": {"agree": 6, "disagree": 0, "too_close_to_tell": 3}, "on_each_pair's_order": {"agree": 27, "disagree": 0, "too_close_to_tell": 9}}, "r²SCAN against HSE06": {"on_each_member's_sign": {"agree": 6, "disagree": 0, "too_close_to_tell": 3}, "on_each_pair's_order": {"agree": 27, "disagree": 0, "too_close_to_tell": 9}, "mean_difference": -0.00667, "mean_absolute_difference_as_percent_of_the_mean_size": 3.1, "mean_absolute_difference_in_changes_between_members_as_percent_of_their_mean_size": 3.5}, "PBEsol against HSE06": {"on_each_member's_sign": {"agree": 6, "disagree": 0, "too_close_to_tell": 3}, "on_each_pair's_order": {"agree": 27, "disagree": 0, "too_close_to_tell": 9}, "mean_difference": -0.0278, "mean_absolute_difference_as_percent_of_the_mean_size": 9.5, "mean_absolute_difference_in_changes_between_members_as_percent_of_their_mean_size": 9.8}}}]}